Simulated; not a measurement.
{"formula": "Ba3Fe2AlO9", "space_group": "P-3m1", "property": "magnetic ground state among collinear orders", "method": {"name": "r²SCAN+U (U = 2.5 eV on Fe)", "program": "dft", "known_error": "On oxides and halides with a U in our tests, it told rightly whether a magnet has a net moment or is an antiferromagnet in 158 of 184, missed measured ordered moments by 0.3 μB on average, and gave an order to 10 of 11 that really have none. Its competing phases and elements may have used any of our builds. Put on one zero, their energies agreed within 0.13 meV per atom in nine of ten, but about one magnetic run in fifty ended in another state."}, "notes": ["The moments are spins alone, and a site's is that within a sphere whose radius is about 0.4 of its atom's shortest bond.", "A label such as O2 counts that element's sites, in the structure's order.", "Moments that are too large can reverse the polarisation's sign, as they do in iron."], "caution": "Some of these results are doubtful; see the notes after them.", "values": {"magnetic_order": "ferromagnetic", "kind_of_order_is_decided_in_this_method": true, "net_moment_μB_per_formula_unit": 8.89, "magnetisation_T": 0.56, "site_moments_μB": {"Fe": 3.54, "O2": 0.19}, "spin_polarisation_at_fermi_level_percent": -45, "list_of_orders": [{"order": "parallel spins", "energy_meV_per_magnetic_atom": 0}, {"order": "spins opposed in none of the Fe–Fe pairs at 4.00 Å and all at 5.51 Å", "energy_meV_per_magnetic_atom": 27}, {"order": "spins opposed in 1/6 of the Fe–Fe pairs at 4.00 Å and 1/3 at 5.51 Å", "energy_meV_per_magnetic_atom": 53}, {"order": "spins opposed in 1/3 of the Fe–Fe pairs at 4.00 Å and 2/3 at 5.51 Å", "energy_meV_per_magnetic_atom": 85}, {"order": "spins opposed in all of the Fe–Fe pairs at 4.00 Å and none at 5.51 Å", "energy_meV_per_magnetic_atom": 260}]}, "structure": {"cell": {"a": 5.586, "c": 6.836}, "sites": [["Ba", "1a", 0, 0, 0], ["Ba", "2d", "1/3", "2/3", 0.3325], ["Fe", "2d", "1/3", "2/3", 0.8269], ["Al", "1b", 0, 0, 0.5], ["O", "3e", 0.5, 0, 0], ["O", "6i", 0.1653, 0.8347, 0.6648]], "relaxed_in": "r²SCAN+U (U = 2.5 eV on Fe)", "starting_structure": "a calculated one from the Alexandria database"}, "ground_state": {"method": "r²SCAN+U", "program": "dft", "energy_above_hull_meV_per_atom": 118}, "notes_on_the_results": {"notes": ["By their coarse meshes of k-points, the list's energies can be several meV off.", "The polarisation is averaged over about 0.1 eV, and is negative since it favours the minority spin.", "The pairs that O bridges at over 140° are Fe–O–Fe at 4.00 Å (180°).", "This is the lowest state found from 14 collinear starts. The list's distances and energies, per Fe, are from rougher runs with fewer k-points, on the structure relaxed from parallel spins. With the two compared states relaxed and with the full k-points, the best other state lies 25 meV per Fe higher. The list leaves out further states, from +92 up.", "The electrons with a U may settle in several states, and this is the lowest that a search found in this cell.", "It isn't a half-metal: the minority spin has a gap of 1.58 eV, but the Fermi level lies 0.28 eV below it.", "The crystal comes out as a metal with its U, which suits insulators: a U favours moments, and an order of charges or orbitals that would open a gap can be missed."]}}